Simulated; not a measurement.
{"material": "Pb(111) on Ta-ended Ta₂B(001) (CuAl₂ structure)", "family": "metal films on borides", "design": {"metal": "Pb(111)", "substrate": "Ta2B(001):Ta"}, "interface": "Pb(111) on Ta-ended Ta₂B(001) (CuAl₂ structure)", "metal_structure": "fcc", "model": "A clean film on a clean face, at 0 K. It is strained to a common cell with at least six of its atoms to a layer, and never to a smaller one or a multiple of that, even where the two lattices match, so it usually meets the face at many different sites. The work of adhesion is the work to part them, or twice the metal's surface energy if that is less. The contact angle follows from it by the Young–Dupré equation.", "method": "r²SCAN+rVV10 with PAW at 450 eV, in the DFT code. The learned potential PET-MAD searched for the face's reconstruction and the film's placing, and DFT relaxed the lowest that it found, with the ceramic's lower half held and the film's outer layers rigid. There is no dipole correction. Each material's crystal and surface energy, and an insulator's band edges, were calculated once beforehand, and aren't among this design's timed runs.", "check_against_measurements": {"summary": "The work of adhesion was compared with published wetting, mostly read at second hand (Samsonov 1973, Passerone 2006 and 2007, and others). Nearly all is of liquid drops, whose works were divided by 0.78, the median ratio of the liquids' measured tensions to the calculated surface energies. On 18 pairs, changes were 1.21 J/m² off, against 1.36 for predicting none. All 18 were calculated to wet fully, though 13 were measured at over 90°, perhaps on oxidised faces. Each value is then twice the metal's surface energy, whatever the substrate. With one disputed pair, Cu on TiB₂, the method is no better than predicting no change. The height is unchecked. Those pairs are all on TiB₂, ZrB₂ and HfB₂, so the other borides are unchecked, as are films of Sb, Bi and compounds.", "properties": {"work of adhesion": {"bar": "missed, with an error in a change of 1.21 J/m² where at most 0.45 was allowed, and 55% of signs right where 80% were needed", "least_change_taken_as_resolved": "1.3 J/m²"}}}, "known_limit": "The work to part is the strained film's, while the metal's surface energy is the unstrained one. The contact angle, the cap on the work of adhesion and any interface energy therefore mix the two, and may be biased where the strain changes the film's area by over 5%, as it does in this cell. The size of that bias wasn't calculated.", "warnings": ["This face's ending names its highest atoms, or an ionic crystal's highest cation, which needn't make up its whole outer plane."], "work_of_adhesion_J_per_m2": 0.93, "work_to_part_J_per_m2": 2.24, "work_to_part_before_sides_relax_J_per_m2": 2.65, "work_to_part_by_PET_MAD_J_per_m2": 2.07, "given_back_as_sides_relax_J_per_m2": {"film": 0.35, "ceramic": 0.06}, "contact_angle_degrees": 0, "metal_surface_energy_J_per_m2": 0.47, "ceramic_surface_energy_mean_of_both_faces_J_per_m2": 3.34, "first_layer_above_highest_ceramic_atom_angstrom": 2.53, "first_layer_to_nearest_ceramic_atom": {"Pb–Ta": {"least_angstrom": 2.95, "mean_angstrom": 2.97, "film_atoms": 10, "film_atoms_near_the_least": 10, "near_means_within_angstrom": 0.35}, "Pb–B": {"least_angstrom": 3.62, "mean_angstrom": 4.07, "film_atoms": 10, "film_atoms_near_the_least": 4, "near_means_within_angstrom": 0.35}}, "in_the_top_angstrom_of_a_cell_of_the_bare_face": "4 Ta", "area_angstrom2": 100.1, "film_principal_strains": [-0.0108, -0.0481], "angle_as_laid_between_film_shortest_in_plane_bond_and_face_shortest_repeat_degrees": 0.0, "k_mesh": [5, 2, 1], "crystals": ["Ta₂B is indexed in I4/mcm, with a = 5.775 Å, c = 4.853 Å, as DFT relaxed it. It started from the Crystallography Open Database's entry 1511330, which PET-MAD relaxed first."], "structure_relaxed_by_PET_MAD": {"cell_angstrom": [[5.775, 0.0, 0.0], [0.0, 17.326, 0.0], [0.0, 0.0, 30.708]], "elements": ["Ta", "Ta", "Ta", "Ta", "Ta", "Ta", "Ta", "Ta", "Ta", "Ta", "Ta", "Ta", "B", "B", "B", "B", "B", "B", "Ta", "Ta", "Ta", "Ta", "Ta", "Ta", "Ta", "Ta", "Ta", "Ta", "Ta", "Ta", "B", "B", "B", "B", "B", "B", "Ta", "Ta", "Ta", "Ta", "Ta", "Ta", "Ta", "Ta", "Ta", "Ta", "Ta", "Ta", "B", "B", "B", "B", "B", "B", "Ta", "Ta", "Ta", "Ta", "Ta", "Ta", "Ta", "Ta", "Ta", "Ta", "Ta", "Ta", "B", "B", "B", "B", "B", "B", "Pb", "Pb", "Pb", "Pb", "Pb", "Pb", "Pb", "Pb", "Pb", "Pb", "Pb", "Pb", "Pb", "Pb", "Pb", "Pb", "Pb", "Pb", "Pb", "Pb", "Pb", "Pb", "Pb", "Pb", "Pb", "Pb", "Pb", "Pb", "Pb", "Pb", "Pb", "Pb", "Pb", "Pb", "Pb", "Pb", "Pb", "Pb", "Pb", "Pb"], "positions_angstrom": [[4.727, 15.481, 13.462], [4.832, 3.837, 13.433], [4.741, 9.689, 13.447], [0.938, 13.476, 13.435], [1.047, 1.842, 13.456], [1.041, 7.635, 13.45], [1.854, 16.295, 13.447], [1.954, 4.815, 13.432], [1.846, 10.509, 13.456], [3.83, 12.506, 13.433], [3.921, 1.026, 13.447], [3.937, 6.818, 13.462], [2.862, 14.433, 12.243], [2.914, 2.887, 12.239], [2.891, 8.66, 12.275], [0.0, 17.323, 12.278], [0.027, 5.769, 12.254], [-0.024, 11.551, 12.243], [1.902, 12.517, 11.031], [1.919, 0.967, 11.025], [1.933, 6.747, 11.022], [4.789, 13.47, 11.031], [4.821, 1.912, 11.02], [4.809, 7.692, 11.025], [3.857, 16.355, 11.025], [3.875, 4.808, 11.03], [3.844, 10.575, 11.021], [0.954, 15.41, 11.022], [0.986, 3.855, 11.031], [0.969, 9.63, 11.025], [0.001, -0.002, 9.824], [0.012, 5.774, 9.853], [-0.009, 11.548, 9.858], [2.877, 14.437, 9.858], [2.899, 2.886, 9.858], [2.888, 8.66, 9.825], [4.812, 15.401, 8.572], [4.812, 3.85, 8.572], [4.812, 9.626, 8.572], [0.963, 13.475, 8.572], [0.963, 1.925, 8.572], [0.963, 7.7, 8.572], [1.925, 16.363, 8.572], [1.925, 4.812, 8.572], [1.925, 10.588, 8.572], [3.85, 12.513, 8.572], [3.85, 0.963, 8.572], [3.85, 6.738, 8.572], [2.888, 14.438, 7.351], [2.888, 2.888, 7.351], [2.888, 8.663, 7.351], [5.775, 17.325, 7.35], [5.775, 5.775, 7.35], [5.775, 11.55, 7.35], [1.92, 12.518, 6.147], [1.92, 0.968, 6.147], [1.92, 6.743, 6.147], [4.807, 13.47, 6.148], [4.807, 1.92, 6.148], [4.807, 7.695, 6.148], [3.855, 16.358, 6.148], [3.855, 4.808, 6.148], [3.855, 10.583, 6.148], [0.967, 15.405, 6.148], [0.967, 3.854, 6.148], [0.967, 9.63, 6.148], [5.775, 17.325, 5.5], [5.775, 5.774, 5.5], [5.775, 11.55, 5.5], [2.887, 14.438, 5.5], [2.887, 2.888, 5.5], [2.887, 8.663, 5.5], [11.336, 19.209, 16.13], [8.687, 17.309, 16.054], [11.419, 22.661, 15.906], [8.539, 20.632, 15.899], [11.535, 25.972, 16.051], [8.434, 24.093, 16.126], [11.689, 29.295, 15.901], [8.892, 27.865, 16.13], [11.786, 32.766, 16.125], [8.797, 31.323, 15.91], [5.766, 18.976, 19.303], [8.685, 17.232, 19.255], [5.745, 22.435, 19.08], [8.63, 20.695, 19.08], [5.798, 25.89, 19.251], [8.656, 24.13, 19.301], [5.846, 29.357, 19.086], [8.719, 27.634, 19.307], [5.831, 32.795, 19.311], [8.733, 31.097, 19.093], [8.21, 18.815, 22.348], [5.323, 17.083, 22.348], [8.21, 22.28, 22.348], [5.323, 20.548, 22.348], [8.21, 25.746, 22.348], [5.323, 24.013, 22.348], [8.21, 29.211, 22.348], [5.323, 27.478, 22.348], [8.21, 32.676, 22.348], [5.323, 30.943, 22.348], [10.136, 18.816, 25.208], [7.248, 17.083, 25.208], [10.136, 22.281, 25.208], [7.248, 20.548, 25.208], [10.136, 25.746, 25.208], [7.248, 24.013, 25.208], [10.136, 29.211, 25.208], [7.248, 27.478, 25.208], [10.136, 32.676, 25.208], [7.248, 30.943, 25.208]]}, "structure_relaxed_by_DFT": {"cell_angstrom": [[5.775, 0.0, 0.0], [0.0, 17.326, 0.0], [0.0, 0.0, 30.708]], "elements": ["Ta", "Ta", "Ta", "Ta", "Ta", "Ta", "Ta", "Ta", "Ta", "Ta", "Ta", "Ta", "B", "B", "B", "B", "B", "B", "Ta", "Ta", "Ta", "Ta", "Ta", "Ta", "Ta", "Ta", "Ta", "Ta", "Ta", "Ta", "B", "B", "B", "B", "B", "B", "Ta", "Ta", "Ta", "Ta", "Ta", "Ta", "Ta", "Ta", "Ta", "Ta", "Ta", "Ta", "B", "B", "B", "B", "B", "B", "Ta", "Ta", "Ta", "Ta", "Ta", "Ta", "Ta", "Ta", "Ta", "Ta", "Ta", "Ta", "B", "B", "B", "B", "B", "B", "Pb", "Pb", "Pb", "Pb", "Pb", "Pb", "Pb", "Pb", "Pb", "Pb", "Pb", "Pb", "Pb", "Pb", "Pb", "Pb", "Pb", "Pb", "Pb", "Pb", "Pb", "Pb", "Pb", "Pb", "Pb", "Pb", "Pb", "Pb", "Pb", "Pb", "Pb", "Pb", "Pb", "Pb", "Pb", "Pb", "Pb", "Pb", "Pb", "Pb"], "positions_angstrom": [[4.726, 15.404, 13.388], [4.803, 3.814, 13.389], [4.778, 9.669, 13.403], [0.971, 13.504, 13.393], [1.051, 1.935, 13.377], [1.013, 7.646, 13.408], [1.872, 16.321, 13.408], [1.912, 4.849, 13.392], [1.828, 10.608, 13.378], [3.882, 12.457, 13.391], [3.895, 1.007, 13.405], [3.95, 6.722, 13.382], [2.87, 14.434, 12.189], [2.907, 2.89, 12.169], [2.891, 8.662, 12.32], [-0.001, 17.328, 12.297], [0.021, 5.772, 12.168], [-0.016, 11.549, 12.153], [1.924, 12.504, 10.98], [1.929, 0.946, 10.978], [1.951, 6.747, 10.977], [4.808, 13.487, 10.981], [4.837, 1.918, 10.975], [4.815, 7.716, 10.979], [3.847, 16.377, 10.98], [3.855, 4.823, 10.978], [3.825, 10.577, 10.976], [0.941, 15.407, 10.978], [0.968, 3.84, 10.978], [0.963, 9.605, 10.978], [-0.0, -0.001, 9.775], [0.01, 5.781, 9.849], [-0.008, 11.545, 9.859], [2.88, 14.443, 9.844], [2.896, 2.883, 9.851], [2.888, 8.662, 9.761], [4.812, 15.401, 8.572], [4.812, 3.85, 8.572], [4.812, 9.626, 8.572], [0.963, 13.475, 8.572], [0.963, 1.925, 8.572], [0.963, 7.7, 8.572], [1.925, 16.363, 8.572], [1.925, 4.812, 8.572], [1.925, 10.588, 8.572], [3.85, 12.513, 8.572], [3.85, 0.963, 8.572], [3.85, 6.738, 8.572], [2.888, 14.438, 7.351], [2.888, 2.888, 7.351], [2.888, 8.663, 7.351], [5.775, 17.325, 7.35], [5.775, 5.775, 7.35], [5.775, 11.55, 7.35], [1.92, 12.518, 6.147], [1.92, 0.968, 6.147], [1.92, 6.743, 6.147], [4.807, 13.47, 6.148], [4.807, 1.92, 6.148], [4.807, 7.695, 6.148], [3.855, 16.358, 6.148], [3.855, 4.808, 6.148], [3.855, 10.583, 6.148], [0.967, 15.405, 6.148], [0.967, 3.854, 6.148], [0.967, 9.63, 6.148], [5.775, 17.325, 5.5], [5.775, 5.774, 5.5], [5.775, 11.55, 5.5], [2.887, 14.438, 5.5], [2.887, 2.888, 5.5], [2.887, 8.663, 5.5], [11.321, 19.152, 16.044], [8.669, 17.308, 16.023], [11.414, 22.642, 15.807], [8.527, 20.644, 15.793], [11.536, 25.972, 16.024], [8.43, 24.13, 16.044], [11.674, 29.308, 15.803], [8.882, 27.825, 16.043], [11.776, 32.786, 16.05], [8.789, 31.316, 15.776], [5.991, 18.921, 19.263], [8.919, 17.158, 19.231], [5.949, 22.383, 18.937], [8.838, 20.608, 18.921], [6.022, 25.822, 19.231], [8.867, 24.046, 19.259], [6.054, 29.281, 18.937], [8.935, 27.588, 19.288], [6.062, 32.705, 19.297], [8.946, 31.043, 18.893], [8.115, 18.86, 22.144], [5.227, 17.127, 22.144], [8.115, 22.325, 22.144], [5.227, 20.592, 22.144], [8.115, 25.79, 22.144], [5.227, 24.057, 22.144], [8.115, 29.255, 22.144], [5.227, 27.522, 22.144], [8.115, 32.72, 22.144], [5.227, 30.988, 22.144], [10.04, 18.86, 25.004], [7.152, 17.127, 25.004], [10.04, 22.325, 25.004], [7.152, 20.592, 25.004], [10.04, 25.79, 25.004], [7.152, 24.057, 25.004], [10.04, 29.255, 25.004], [7.152, 27.523, 25.004], [10.04, 32.72, 25.004], [7.152, 30.988, 25.004]]}, "work_of_adhesion_is_capped": "The calculated work to part is larger than the metal's own work of cohesion, so the work of adhesion is the latter. The work to part is the interface's, and a margin of under about 0.1 J/m² doesn't settle which would break first.", "run_times": ["search of a film's placings with PET-MAD (112 atoms): 91 s on 16 vCPUs (AMD EPYC).", "r²SCAN+rVV10 relaxation of a slab, 5 runs (40 to 112 atoms): 74 to 1,058 s each on 16 vCPUs (Intel Xeon)."]}